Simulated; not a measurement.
{"formula": "ZnS", "space_group": "P3m1", "property": "band gap under pressure", "method": {"name": "r²SCAN, from cells of slightly less and more volume with the shape and atoms relaxed, at 0 K", "program": "dft", "known_error": "In our tests of r²SCAN on nine mostly stiff crystals without moments, the gap's dE/d ln V was on average 1.0 eV from the measured one and its dE/dP 7 meV per GPa, though a soft crystal's error per GPa can be many times that."}, "notes": ["The remaining notes are on the crystal's structure and ground state.", "The gap in r²SCAN is typically 20 to 30% too narrow, by our tests."], "values": {"gap_slope_with_pressure_meV_per_GPa": 58.7, "gap_slope_with_log_volume_eV": -4.61, "least_direct_gap_slope_with_log_volume_eV": -4.61, "hydrostatic_bulk_modulus_GPa": 78.5}, "measured": ["Measured on ZnS (phase not stated): bulk modulus 77 GPa.", "Measured on ZnS (β, F-43m): bulk modulus 76.6 GPa.", "Measured on ZnS (sphalerite, F-43m): bulk modulus 77.1 GPa (298 K, adiabatic, from single-crystal constants).", "Measured on ZnS (phase not stated): pressure slope of the gap 58 meV/GPa.", "Measured on ZnS (phase not stated): pressure slope of the gap 57 meV/GPa (direct gap).", "Measured on ZnS (sphalerite, F-43m): pressure slope of the gap 56 meV/GPa."], "structure": {"cell": {"a": 3.81, "c": 43.599}, "sites": [["Zn", "1a", 0, 0, 0], ["Zn", "1a", 0, 0, 0.1429], ["Zn", "1a", 0, 0, 0.2859], ["Zn", "1a", 0, 0, 0.5001], ["Zn", "1a", 0, 0, 0.7143], ["Zn", "1b", "1/3", "2/3", 0.2144], ["Zn", "1b", "1/3", "2/3", 0.4286], ["Zn", "1b", "1/3", "2/3", 0.5716], ["Zn", "1b", "1/3", "2/3", 0.7857], ["Zn", "1b", "1/3", "2/3", 0.9287], ["Zn", "1c", "2/3", "1/3", 0.0715], ["Zn", "1c", "2/3", "1/3", 0.3573], ["Zn", "1c", "2/3", "1/3", 0.643], ["Zn", "1c", "2/3", "1/3", 0.8572], ["S", "1a", 0, 0, 0.0894], ["S", "1a", 0, 0, 0.2324], ["S", "1a", 0, 0, 0.4465], ["S", "1a", 0, 0, 0.6608], ["S", "1a", 0, 0, 0.9465], ["S", "1b", "1/3", "2/3", 0.1608], ["S", "1b", "1/3", "2/3", 0.3751], ["S", "1b", "1/3", "2/3", 0.5181], ["S", "1b", "1/3", "2/3", 0.7322], ["S", "1b", "1/3", "2/3", 0.8751], ["S", "1c", "2/3", "1/3", 0.0179], ["S", "1c", "2/3", "1/3", 0.3037], ["S", "1c", "2/3", "1/3", 0.5894], ["S", "1c", "2/3", "1/3", 0.8036]], "relaxed_in": "r²SCAN", "starting_structure": "a calculated one from the Materials Project"}, "ground_state": {"method": "r²SCAN", "program": "dft", "energy_above_hull_meV_per_atom": 0, "band_gap_eV": 2.72, "magnetic_order": "none"}, "notes_on_the_results": {"notes": ["With 2% less and more volume (steps of 0.02 in ln V), and the shape and atoms relaxed, the pressure changes by +1.64 and −1.50 GPa, which is a bulk modulus of 78.5 GPa. Each 1% of volume changes a by 0.34% and c by 0.32%.", "The r²SCAN gap changes by +93 meV when squeezed and by −92 meV when stretched, so dE/d ln V is −4.61 eV and dE/dP is 58.7 meV per GPa.", "The gap stays direct, so the least direct gap has nearly the same slope."]}, "run_times": {"this_property": ["r²SCAN relaxation in a fixed cell, 5 runs (28 atoms, 100 k-points): from 16 s (1 step) to 29 s (3 steps) on 16 vCPUs (AMD EPYC), summing to 1.9 min.", "r²SCAN single point with band energies, 3 runs (28 atoms, 36 k-points, bands at 19 k-points): 15 s each on 16 vCPUs (AMD EPYC), summing to 45 s.", "Together these used 42 vCPU-minutes."]}}